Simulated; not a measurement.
{"formula": "In2SnO5", "space_group": "Cmcm", "property": "Seebeck coefficient against doping and temperature", "of": {"carriers": "electrons"}, "method": {"name": "Boltzmann equation at a constant relaxation time, on r²SCAN's bands with spin–orbit coupling", "program": "The DFT code and BoltzTraP2 26.3.1", "known_error": "In our only tests with gaps over 1 eV in r²SCAN, on three oxides and TiCoSb, whose gaps reach 2.2 eV, it fell short of all 14 measured coefficients, typically by a third. Our checks add no k-points between the lines that a note describes, so a value can occasionally be off by several times what they show, above all where many bands cross near an edge, as in a supercell."}, "notes": ["Each mass is that of one parabolic band with as many electrons and the same conductivity or Seebeck coefficient.", "The values without an axis are for grains of all orientations side by side.", "While one sign of carrier conducts, the coefficient depends on how the relaxation time changes with energy, and not on its length. The second set of values has scattering in proportion to the density of states, which in doped crystals missed measurements by more, nearly always falling short, and sometimes had the wrong sign.", "The highest power factor is sought among the dopings of 10¹⁷ to 10²¹ per cm³ that give the coefficient the carriers' own sign, and leave the Fermi level within 0.5 eV of the gap.", "Doping only moves the Fermi level in the static crystal's bands, which is crude at 10²¹ per cm³. Phonon drag and polarons are left out, and whether the crystal can be so doped or so heated isn't calculated.", "The remaining notes are on the crystal's structure and ground state.", "The gap of an oxide of Zn, Cd, In or tetravalent Sn in r²SCAN is often half the real one."], "values": {"net_doping_per_cm3": [1e+18, 1e+19, 1e+20, 1e+21], "seebeck_coefficient_microvolt_per_K": {"300 K": [-307, -130, -34, null], "600 K": [-397, -207, -68, null], "900 K": [-451, -258, -98, null]}, "seebeck_coefficient_with_scattering_by_density_of_states_microvolt_per_K": {"300 K": [-262, null, -18, null], "600 K": [-348, -162, -37, null], "900 K": [-399, -207, -58, null]}, "seebeck_coefficient_by_axis_microvolt_per_K": {"a": {"300 K": [null, -131, -35, null], "600 K": [-397, -207, -68, null], "900 K": [-451, -258, -98, null]}, "b": {"300 K": [-307, -130, -34, null], "600 K": [-397, -207, -68, null], "900 K": [-451, -258, -98, null]}, "c": {"300 K": [-306, null, -34, null], "600 K": [-396, -207, -67, null], "900 K": [-451, -257, -98, null]}}, "conductivity_over_relaxation_time_1e18_per_ohm_m_s": {"300 K": [0.12, 1.2, 10, null], "600 K": [0.11, 1.1, 10, null], "900 K": [0.11, 1.1, 9.8, null]}, "conductivity_over_relaxation_time_by_axis_1e18_per_ohm_m_s": {"a": {"300 K": [null, 1.1, 9.7, null], "600 K": [0.11, 1.1, 9.5, null], "900 K": [0.1, 1.0, 9.4, null]}, "b": {"300 K": [0.12, 1.1, 9.9, null], "600 K": [0.11, 1.1, 9.8, null], "900 K": [0.11, 1.1, 9.6, null]}, "c": {"300 K": [0.13, null, 11, null], "600 K": [0.12, 1.2, 11, null], "900 K": [0.12, 1.2, 10, null]}}, "fermi_level_above_the_conduction_band_bottom_eV": {"300 K": [-0.02, 0.06, 0.31, null], "600 K": [-0.11, 0.03, 0.3, null], "900 K": [-0.21, -0.02, 0.29, null]}, "conductivity_mass_in_electron_masses": {"300 K": [0.24, 0.24, 0.28, null], "600 K": [0.25, 0.25, 0.28, null], "900 K": [0.26, 0.26, 0.29, null]}, "seebeck_mass_in_electron_masses": {"300 K": [0.23, 0.23, 0.25, null], "600 K": [0.24, 0.24, 0.25, null], "900 K": [0.24, 0.24, 0.25, null]}, "highest_power_factor_over_relaxation_time_1e10_W_per_m_K2_s": {"300 K": 2.0, "600 K": 5.5, "900 K": 9.9}, "doping_at_that_power_factor_per_cm3": {"300 K": 9e+18, "600 K": 3e+19, "900 K": 5e+19}, "seebeck_coefficient_at_that_power_factor_microvolt_per_K": {"300 K": -136, "600 K": -136, "900 K": -133}, "gap_of_these_bands_eV": 1.99}, "structure": {"cell": {"a": 4.019, "b": 10.726, "c": 10.5}, "sites": [["Sn", "4c", 0, 0.182, 0.25], ["In", "8f", 0, 0.1379, 0.5668], ["O", "4c", 0, 0.7451, 0.25], ["O", "8f", 0, 0.0503, 0.1158], ["O", "8f", 0, 0.2995, 0.0866]], "relaxed_in": "r²SCAN", "starting_structure": "a guess, made by putting other elements into a known structure and scaling its cell"}, "ground_state": {"method": "r²SCAN", "program": "dft", "energy_above_hull_meV_per_atom": 58, "magnetic_order": "none"}, "notes_on_the_results": {"notes": ["The bands have a gap of 1.99 eV, against a gap of 1.99 eV without spin–orbit coupling.", "Within 0.3 eV of their bottom, the conduction bands have minima at Γ (one valley).", "The sums count the calculated bands' states within 1.2 eV of the band edges, with BoltzTraP2's limit on the Fermi function's argument (fd._FD_XMAX) set to 60. For the second set, our script finds the mean squared velocity at each energy in bins of 0.005 meV, on up to eight randomly shifted k-meshes.", "BoltzTraP2 interpolated the bands from 923 k-points that symmetry leaves distinct, and misses further points near the edges by about 1 meV. The crystal's lattice planes lie up to 10.5 Å apart, so each k-point near a band edge was put on a line of 12 across the zone, at right angles to those planes. As a check, the sums were repeated with lines of half as many, and with a Fourier series that is smoother from one line to the next, each time with other random shifts. That changes the given tables of Seebeck coefficients and conductivities by 5% or less, with a coefficient's size taken as at least 86 μV/K and at most 500. Any that it changes by over 5%, or doesn't give, is null, as is an axis's coefficient wherever its conductivity is. So is any mass or power factor that rests on one, or itself changes by over 10%, or whose best doping isn't settled.", "A Seebeck coefficient is also null where the Fermi level would lie over 0.5 eV beyond the gap, which wasn't calculated."]}, "run_times": {"this_property": ["r²SCAN+SOC single point with band energies, 3 runs (16 atoms, 48 k-points): from 15 s (bands at 40 k-points) to 53 s (bands at 174 k-points) on 16 vCPUs (AMD EPYC), summing to 2.0 min.", "r²SCAN+SOC single point with band energies, 3 runs (16 atoms, 48 k-points): from 65 s (bands at 196 k-points) to 3.2 min (bands at 195 k-points) on 16 vCPUs (Intel Xeon), summing to 5.8 min.", "BoltzTraP2, band interpolation and Boltzmann transport, 3 runs (16 atoms, 16 bands): from 14 s (790 irreducible k-points) to 29 s (923 irreducible k-points) on 4 vCPUs (AMD EPYC), summing to 58 s.", "BoltzTraP2, band interpolation and search for valleys (16 atoms, 16 bands, 342 irreducible k-points): 3 s on 4 vCPUs (AMD EPYC).", "Together these used 2.1 vCPU-hours."]}}